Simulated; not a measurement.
{"formula": "CaAgSeF", "space_group": "P4/nmm", "property": "electronic permittivity and Born charges", "method": {"name": "HSE06 perturbation theory, with the ions held, on the structure from r²SCAN", "program": "dft", "known_error": "In our tests of HSE06 on 19 crystals without moments, the electronic permittivity was typically 2% from the measured one, and at worst 35% too low."}, "notes": ["The indices and the reflectance, at normal incidence, hold well below the gap and above the vibrations, and the polarisability is by Clausius and Mossotti's relation. A single permittivity is a mean over directions, and the single index and the reflectance follow from the mean electronic permittivity. The principal indices are listed lowest first, and the birefringence is their spread.", "Tensors have x along a and y in the plane of a and b, and a Born tensor is that of the atom at its site's listed position, with a row for each direction of the field.", "The structure's stability wasn't tested in HSE06.", "The remaining notes are on the crystal's structure and ground state.", "r²SCAN puts Cu's and Ag's filled d levels too high, so such a compound's gap is typically 0.6 to 1.1 eV too narrow, and can close."], "values": {"electronic_permittivity": 5.21, "refractive_index": 2.28, "principal_refractive_indices": [2.123, 2.357, 2.357], "birefringence": 0.234, "reflectance_below_the_gap": 0.153, "electronic_polarisability_Å3_per_formula_unit": 10.2, "electronic_permittivity_tensor": [[5.56, 0, 0], [0, 5.56, 0], [0, 0, 4.51]], "born_charges_e": [{"site": "Ag", "mean": 0.95, "tensor": [[1.08, 0, 0], [0, 1.08, 0], [0, 0, 0.7]]}, {"site": "Ca", "mean": 2.89, "tensor": [[2.71, 0, 0], [0, 2.71, 0], [0, 0, 3.26]]}, {"site": "Se", "mean": -2.09, "tensor": [[-2.39, 0, 0], [0, -2.39, 0], [0, 0, -1.5]]}, {"site": "F", "mean": -1.75, "tensor": [[-1.39, 0, 0], [0, -1.39, 0], [0, 0, -2.46]]}]}, "structure": {"origin_choice": 2, "cell": {"a": 3.991, "c": 9.229}, "sites": [["Ag", "2a", 0.75, 0.25, 0], ["Ca", "2c", 0.25, 0.25, 0.3624], ["Se", "2c", 0.25, 0.25, 0.7899], ["F", "2b", 0.75, 0.25, 0.5]], "relaxed_in": "r²SCAN", "starting_structure": "a calculated one, made by putting other elements into a structure from the Materials Project or the Crystallography Open Database and relaxing it with the learned potential PET-OMat"}, "ground_state": {"method": "r²SCAN", "program": "dft", "energy_above_hull_meV_per_atom": 21, "magnetic_order": "none"}, "run_times": {"this_property": ["HSE06 single point (8 atoms, 32 k-points): 8 s on 16 vCPUs (AMD EPYC).", "HSE06 DFPT permittivity and Born charges with their ground state (8 atoms, 32 k-points, 400-point k-mesh for the field's response in a reduced basis, 864-point k-mesh for the sum of the electric susceptibility, 18-point k-mesh for the exact exchange in that response): 9.9 min on 32 vCPUs (Intel Xeon).", "Together these used 5.3 vCPU-hours."]}}